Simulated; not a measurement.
{"formula": "InPO4", "space_group": "C222_1", "property": "spin–orbit splittings at the band edges", "method": {"name": "r²SCAN with spin–orbit coupling", "program": "dft", "known_error": "In our tests on 11 semiconductors with no atom heavier than tellurium, r²SCAN's split-off energies were typically 5% under the measured ones (in Carrier and Wei, arXiv:cond-mat/0403409), while its gaps are usually too narrow, and its spin splittings have had only one test against measurement (Sakano et al., arXiv:1205.3005)."}, "notes": ["The bands, and so the gap, were made self-consistent with spin–orbit coupling, with no atom moved.", "Coordinates of k are in the reciprocal axes of the conventional cell.", "The remaining notes are on the crystal's structure and ground state.", "The gap in r²SCAN is typically 20 to 30% too narrow, by our tests."], "caution": "The crystal's structure or ground state is in some doubt; see the notes after the results.", "values": {"r²SCAN_gap_without_the_coupling_eV": 3.59, "r²SCAN_gap_with_the_coupling_eV": 3.6, "valence_top_at": "near k = (0.01, 0.98, 0)", "conduction_bottom_at": "Γ", "valence_spin_splitting_meV": 1, "valence_spin_splitting_coefficient_α_eV_Å": "under 0.05", "conduction_spin_splitting_meV": 0, "conduction_spin_splitting_coefficient_α_eV_Å": "under 0.05"}, "measured": ["Measured on InPO4 (Cmcm): band gap 3.8 eV.", "Measured on InPO4 (orthorhombic, Cmcm): band gap 4.5 eV."], "structure": {"cell": {"a": 5.564, "b": 7.625, "c": 7.607}, "sites": [["In", "4b", 0, 0.1984, 0.25], ["P", "4a", 0.3915, 0, 0], ["O", "8c", -0.0474, 0.3337, 0.4826], ["O", "8c", 0.2386, 0.0064, 0.169]], "relaxed_in": "r²SCAN", "starting_structure": "a calculated one from the Alexandria database"}, "ground_state": {"method": "r²SCAN", "program": "dft", "energy_above_hull_meV_per_atom": 113, "magnetic_order": "none"}, "notes_on_the_results": {"notes": ["Without the coupling, neither edge is a threefold level that lies clear of the other bands, so no split-off energy is given.", "Spins at the valence edge: the band's two branches lie 1.0 meV apart. The edge lies 0.015 Å⁻¹ from the zone-boundary point k = (0, 1, 0), where time reversal makes them meet, and under 1 meV higher than the band there. Near that point they have no splitting that is linear in k, or one with a coefficient under 0.05 eV Å. The fit gives about 0.037, which is too small to be resolved here.", "Spins at the conduction edge: the band's two branches lie within 1 meV of each other. Near Γ they have no splitting that is linear in k, or one with a coefficient under 0.05 eV Å.", "The remaining notes are on the crystal's structure and ground state.", "The crystal's relaxation moved far from the starting structure.", "The crystal lies 113 meV per atom above another structure of this formula, a measured one (COD 2310636) in space group Cmcm."]}, "run_times": {"this_property": ["r²SCAN+SOC single point with band energies (12 atoms, 63 k-points, with a search for the band edges over many further k-points): 30 s on 16 vCPUs (Intel Xeon)."]}}